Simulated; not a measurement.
{"series": "Ions by the loss of Cp from MCp(allyl), in the gas", "what_changes": "the central atom, M", "about": "These values are gathered from the members' own records, and the series may have further members that aren't given here. A pair of members is compared in the methods that have both. The methods disagree on it if two put it in opposite orders, each by more than any stated margin, and it's otherwise too close to tell if one is within that margin. Signs are counted likewise. A percentage is null where the mean size is within the margin. Agreement between methods doesn't show that they're right.", "quantities": [{"quantity": "the threshold at 0 K of dissociative attachment, with the electron on what is lost, in eV", "methods_and_checks": ["A threshold is the least energy that an electron has to bring for the parts at rest, with no barrier or resonance calculated, and a negative one means that the step gives out energy. Single points in PySCF, in a triple-zeta basis with diffuse functions (quadruple zeta for CCSD(T)), on ωB97X-D3(BJ) structures, with a shared spin–orbit shift and, unless the value is vertical, zero-point energy. A member may never have been made. Each ion has the lowest form that any start reached. Other isomers weren't searched for, and may lie lower. Thresholds of attachment aren't checked against measurements."], "members": [{"member": "e⁻ + MoCp(allyl) → Mo(allyl) + Cp⁻", "note": "The methods disagree on the spin of MoCp(allyl): the singlet is lower in B2GP-PLYP-D3(BJ), by up to 0.10 eV. The relaxed MoCp(allyl) is taken as the triplet in every method.", "ωB97M-V": 2.58, "PBE0-D3(BJ)": 2.37, "r²SCAN-D4": 2.25, "B2GP-PLYP-D3(BJ)": 2.55}, {"member": "e⁻ + RuCp(allyl) → Ru(allyl) + Cp⁻", "ωB97M-V": 2.55, "PBE0-D3(BJ)": 2.55, "r²SCAN-D4": 2.63, "B2GP-PLYP-D3(BJ)": 2.82}, {"member": "e⁻ + NiCp(allyl) → Ni(allyl) + Cp⁻", "ωB97M-V": 1.96, "PBE0-D3(BJ)": 2.01, "r²SCAN-D4": 2.51, "B2GP-PLYP-D3(BJ)": 2.49}, {"member": "e⁻ + PdCp(allyl) → Pd(allyl) + Cp⁻", "note": "ωB97M-V is 0.45 eV from CCSD(T) for this value, so the main value is unsure.", "ωB97M-V": 1.26, "PBE0-D3(BJ)": 1.38, "r²SCAN-D4": 1.56, "B2GP-PLYP-D3(BJ)": 1.63, "CCSD(T)": 1.71}], "agreement": {"margin": 0.05, "all methods": {"on_each_member's_sign": {"agree": 4, "disagree": 0}, "on_each_pair's_order": {"agree": 4, "disagree": 1, "too_close_to_tell": 1}}, "PBE0-D3(BJ) against ωB97M-V": {"on_each_member's_sign": {"agree": 4, "disagree": 0}, "on_each_pair's_order": {"agree": 5, "disagree": 0, "too_close_to_tell": 1}, "mean_difference": -0.01, "mean_absolute_difference_as_percent_of_the_mean_size": 4.6, "mean_absolute_difference_in_changes_between_members_as_percent_of_their_mean_size": 22.9}, "r²SCAN-D4 against ωB97M-V": {"on_each_member's_sign": {"agree": 4, "disagree": 0}, "on_each_pair's_order": {"agree": 4, "disagree": 1, "too_close_to_tell": 1}, "mean_difference": 0.15, "mean_absolute_difference_as_percent_of_the_mean_size": 15.1, "mean_absolute_difference_in_changes_between_members_as_percent_of_their_mean_size": 62.9}, "B2GP-PLYP-D3(BJ) against ωB97M-V": {"on_each_member's_sign": {"agree": 4, "disagree": 0}, "on_each_pair's_order": {"agree": 5, "disagree": 0, "too_close_to_tell": 1}, "mean_difference": 0.285, "mean_absolute_difference_as_percent_of_the_mean_size": 14.4, "mean_absolute_difference_in_changes_between_members_as_percent_of_their_mean_size": 39.1}}}, {"quantity": "the threshold at 0 K of dissociative ionisation, in eV", "methods_and_checks": ["A threshold is the least energy that an electron has to bring for the parts at rest, with no barrier or resonance calculated, and a negative one means that the step gives out energy. Single points in PySCF, in a triple-zeta basis with diffuse functions (quadruple zeta for CCSD(T)), on ωB97X-D3(BJ) structures, with a shared spin–orbit shift and, unless the value is vertical, zero-point energy. A member may never have been made. Each ion has the lowest form that any start reached. Other isomers weren't searched for, and may lie lower. The check that follows covers only the members that are marked as within it. On 16 measured thresholds of dissociative ionisation (of halomethanes, three hydrides and three carbonyls), ωB97M-V is off by a mean of 0.25 eV (2.1%), which passes the limit of 3% that was set beforehand, as do its trends."], "members": [{"member": "e⁻ + MoCp(allyl) → Mo(allyl)⁺ + Cp + 2 e⁻", "note": "The methods disagree on the spin of MoCp(allyl): the singlet is lower in B2GP-PLYP-D3(BJ), by up to 0.10 eV. The relaxed MoCp(allyl) is taken as the triplet in every method.", "ωB97M-V": 10.29, "PBE0-D3(BJ)": 10.12, "r²SCAN-D4": 10.03, "B2GP-PLYP-D3(BJ)": 10.47}, {"member": "e⁻ + RuCp(allyl) → Ru(allyl)⁺ + Cp + 2 e⁻", "ωB97M-V": 10.83, "PBE0-D3(BJ)": 10.77, "r²SCAN-D4": 10.84, "B2GP-PLYP-D3(BJ)": 11.29}, {"member": "e⁻ + NiCp(allyl) → Ni(allyl)⁺ + Cp + 2 e⁻", "ωB97M-V": 10.47, "PBE0-D3(BJ)": 10.5, "r²SCAN-D4": 10.82, "B2GP-PLYP-D3(BJ)": 10.62}, {"member": "e⁻ + PdCp(allyl) → Pd(allyl)⁺ + Cp + 2 e⁻", "note": "ωB97M-V is 0.39 eV from CCSD(T) for this value, so the main value is unsure.", "ωB97M-V": 9.37, "PBE0-D3(BJ)": 9.46, "r²SCAN-D4": 9.6, "B2GP-PLYP-D3(BJ)": 9.69, "CCSD(T)": 9.76}], "agreement": {"margin": 0.05, "all methods": {"on_each_member's_sign": {"agree": 4, "disagree": 0}, "on_each_pair's_order": {"agree": 5, "disagree": 0, "too_close_to_tell": 1}}, "PBE0-D3(BJ) against ωB97M-V": {"on_each_member's_sign": {"agree": 4, "disagree": 0}, "on_each_pair's_order": {"agree": 6, "disagree": 0}, "mean_difference": -0.0275, "mean_absolute_difference_as_percent_of_the_mean_size": 0.9, "mean_absolute_difference_in_changes_between_members_as_percent_of_their_mean_size": 19.1}, "r²SCAN-D4 against ωB97M-V": {"on_each_member's_sign": {"agree": 4, "disagree": 0}, "on_each_pair's_order": {"agree": 5, "disagree": 0, "too_close_to_tell": 1}, "mean_difference": 0.0825, "mean_absolute_difference_as_percent_of_the_mean_size": 2.1, "mean_absolute_difference_in_changes_between_members_as_percent_of_their_mean_size": 45.0}, "B2GP-PLYP-D3(BJ) against ωB97M-V": {"on_each_member's_sign": {"agree": 4, "disagree": 0}, "on_each_pair's_order": {"agree": 6, "disagree": 0}, "mean_difference": 0.277, "mean_absolute_difference_as_percent_of_the_mean_size": 2.7, "mean_absolute_difference_in_changes_between_members_as_percent_of_their_mean_size": 23.5}}}, {"quantity": "the threshold at 0 K of dissociative attachment, with the electron on what remains, in eV", "methods_and_checks": ["A threshold is the least energy that an electron has to bring for the parts at rest, with no barrier or resonance calculated, and a negative one means that the step gives out energy. Single points in PySCF, in a triple-zeta basis with diffuse functions (quadruple zeta for CCSD(T)), on ωB97X-D3(BJ) structures, with a shared spin–orbit shift and, unless the value is vertical, zero-point energy. A member may never have been made. Each ion has the lowest form that any start reached. Other isomers weren't searched for, and may lie lower. Thresholds of attachment aren't checked against measurements."], "members": [{"member": "e⁻ + MoCp(allyl) → Mo(allyl)⁻ + Cp", "note": "The methods disagree on the spin of MoCp(allyl): the singlet is lower in B2GP-PLYP-D3(BJ), by up to 0.10 eV. The relaxed MoCp(allyl) is taken as the triplet in every method. The triplet of Mo(allyl)⁻ lies too close to its quintet to be sure of its spin.", "ωB97M-V": 3.8, "PBE0-D3(BJ)": 3.44, "r²SCAN-D4": 3.28, "B2GP-PLYP-D3(BJ)": 3.83}, {"member": "e⁻ + RuCp(allyl) → Ru(allyl)⁻ + Cp", "note": "The triplet of Ru(allyl)⁻ lies too close to its singlet to be sure of its spin. In ωB97M-V, Ru(allyl)⁻ is a mixture of spins (⟨S²⟩ is 0.88, against 0.00 for a pure singlet), and no energy is corrected for that. Its own record has more doubts.", "ωB97M-V": 4.06, "PBE0-D3(BJ)": 3.91, "r²SCAN-D4": 3.83, "B2GP-PLYP-D3(BJ)": 4.32}, {"member": "e⁻ + NiCp(allyl) → Ni(allyl)⁻ + Cp", "ωB97M-V": 3.18, "PBE0-D3(BJ)": 3.04, "r²SCAN-D4": 3.4, "B2GP-PLYP-D3(BJ)": 3.64}, {"member": "e⁻ + PdCp(allyl) → Pd(allyl)⁻ (rearranged) + Cp", "note": "Pd(allyl)⁻ has 1 stretched or broken Pd–C bond (3.87 Å). So this value isn't comparable with an intact ion's.", "ωB97M-V": 2.25, "PBE0-D3(BJ)": 2.2, "r²SCAN-D4": 2.26, "B2GP-PLYP-D3(BJ)": 2.41, "CCSD(T)": 2.44}], "agreement": {"margin": 0.05, "all methods": {"on_each_member's_sign": {"agree": 4, "disagree": 0}, "on_each_pair's_order": {"agree": 5, "disagree": 1}}, "PBE0-D3(BJ) against ωB97M-V": {"on_each_member's_sign": {"agree": 4, "disagree": 0}, "on_each_pair's_order": {"agree": 6, "disagree": 0}, "mean_difference": -0.175, "mean_absolute_difference_as_percent_of_the_mean_size": 5.3, "mean_absolute_difference_in_changes_between_members_as_percent_of_their_mean_size": 15.5}, "r²SCAN-D4 against ωB97M-V": {"on_each_member's_sign": {"agree": 4, "disagree": 0}, "on_each_pair's_order": {"agree": 5, "disagree": 1}, "mean_difference": -0.13, "mean_absolute_difference_as_percent_of_the_mean_size": 7.4, "mean_absolute_difference_in_changes_between_members_as_percent_of_their_mean_size": 40.7}, "B2GP-PLYP-D3(BJ) against ωB97M-V": {"on_each_member's_sign": {"agree": 4, "disagree": 0}, "on_each_pair's_order": {"agree": 6, "disagree": 0}, "mean_difference": 0.228, "mean_absolute_difference_as_percent_of_the_mean_size": 6.8, "mean_absolute_difference_in_changes_between_members_as_percent_of_their_mean_size": 23.0}}}]}